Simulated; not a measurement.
{"material": "amorphous SnO₂ on monolayer WS₂", "family": "amorphous insulators on monolayer channels", "design": {"channel": "WS2", "host": "Sn", "guest": null, "share": 0.3, "nitrogen": 0}, "what": "one periodic stack of amorphous SnO₂ and monolayer WS₂, with two interfaces", "formula": "Sn40W12H8O84S24", "method": "A stack is periodic, with one perfect trigonal prismatic sheet of 12 formula units between the two faces of a film of the insulator. The film was melted and quenched alone by the learned potential PET-MAD, with every mass set to 25 u, and four hydrogens on each face, which extra anions balance (two H₂O in an oxide). Restraints kept it within 21 Å, the anions apart, and each hydrogen on an anion near its face. That potential, with D3's dispersion, laid the sheet on the film and set the stack's height. Then r²SCAN+rVV10 relaxed its atoms for up to about eight steps at Γ, and r²SCAN at one other k-point lined up the sheet and the film's middle by the potentials at their atoms. The insulator's edges are medians over 6 cells of the glass alone, which PET-MAD quenched and r²SCAN relaxed. They are from PBE0 with 1/ε∞ of exact exchange, in one snapshot of PET-MAD's zero-point and 300 K vibrations. The sheet is cut from the 2H crystal, as r²SCAN+rVV10 relaxes that. Its edges are the free sheet's in HSE06, each moved as spin–orbit coupling moves r²SCAN's. The code is our DFT code, but for the crystal, the spin–orbit shifts and the glass's ε∞, which are VASP's.", "check_against_measurements": {"summary": "This method failed its check, against 20 barriers for holes by photoemission on MoS₂ and WS₂ of one or more layers. A change of insulator was 1.31 eV off (root mean square), where 0.5 was allowed and predicting no change gives 1.28. The values were 1.0 eV off, and the worst, one each of TiO₂ and ZnO, 2.5 eV. Three changes of channel on silica were 0.95 eV off, against 0.57. Six conduction edges by internal photoemission were from 0.4 eV too low to 1.4 eV too high. These figures are from before hydrogen was tethered to the anions in the melt. The channel's gap, which the barrier for electrons subtracts, is unchecked, as are the density, the permittivity and the bonds.", "properties": {}}, "caveats": ["The barriers rest on the dipoles of the film's faces, which the potential and the assumed amount of hydrogen set, and the standard errors leave that out. The potential feels no long-range field, and nothing keeps a film unpolarised. So a stack's barriers are for the film's middle, between faces whose own can differ by 2 eV. An insulator that is grown on a sheet may meet it quite differently, and its screening of the sheet's gap isn't included.", "A stack has a gap if r²SCAN gives it over 0.3 eV at its one k-point. The others are averaged in, and the mean is unsound if they are the majority.", "By our own rule, a cell is partly crystallised if its cations' strongest Bragg peak is over half a perfect crystal's. Glassy ones have 0.15 to 0.4 of it, and some lie between.", "The hybrid's gaps of these glasses can miss those of real films by about 2 eV either way. Silica's is 9.9 eV against a measured 8.9 (Afanas'ev and Stesmans, 2000).", "The quick quench leaves defects in some films, such as molecules of water, or silicon with under four anions."], "this_stack": {"electron_barrier_ev": -1.909, "hole_barrier_ev": 2.709, "r2scan_gap_at_one_k_point_ev": 0.518}, "mean_of_all_stacks": {"electron_barrier_ev": -2.174, "hole_barrier_ev": 2.972, "percent_with_a_gap": 56.25}, "partly_crystallised": false, "strongest_bragg_peak_of_the_cations": 0.3, "closest_pair_across_without_hydrogen": {"atoms": "S–O", "angstrom": 3.03}, "hydrogens_on_no_anion": 0, "oxygens_with_two_or_more_hydrogens": 0, "quench_ps": 15.6, "structure_from_learned_potential": {"lattice_angstrom": [[10.97, 0.0, 0.0], [-5.485, 9.5, 0.0], [0.0, 0.0, 25.345]], "sites_fractional": [["W", 0.1311, 0.6316, 0.0522], ["S", 0.7979, 0.2983, 0.9903], ["S", 0.7967, 0.2978, 0.1129], ["W", 0.2962, 0.9635, 0.0514], ["S", 0.9643, 0.6313, 0.9903], ["S", 0.9634, 0.6314, 0.1138], ["W", 0.1315, 0.1311, 0.0527], ["S", 0.798, 0.798, 0.99], ["S", 0.7961, 0.7969, 0.1129], ["W", 0.2975, 0.4645, 0.0523], ["S", 0.9652, 0.1331, 0.9919], ["S", 0.9629, 0.1305, 0.1135], ["W", 0.4634, 0.7976, 0.0514], ["S", 0.1306, 0.4644, 0.9906], ["S", 0.1308, 0.4651, 0.1142], ["W", 0.4638, 0.2978, 0.0519], ["S", 0.1296, 0.9651, 0.9902], ["S", 0.1305, 0.9639, 0.1138], ["W", 0.6301, 0.631, 0.0514], ["S", 0.2966, 0.2972, 0.9906], ["S", 0.2984, 0.298, 0.1141], ["W", 0.7958, 0.9634, 0.0519], ["S", 0.4631, 0.6303, 0.9898], ["S", 0.4648, 0.6322, 0.1135], ["W", 0.6297, 0.1303, 0.0515], ["S", 0.2966, 0.7972, 0.9898], ["S", 0.298, 0.7989, 0.1137], ["W", 0.7974, 0.465, 0.0518], ["S", 0.4637, 0.1316, 0.9897], ["S", 0.4623, 0.1297, 0.1124], ["W", 0.9639, 0.7978, 0.052], ["S", 0.6306, 0.464, 0.99], ["S", 0.6307, 0.4651, 0.1131], ["W", 0.9645, 0.2993, 0.0525], ["S", 0.6311, 0.9648, 0.9896], ["S", 0.6295, 0.9643, 0.1131], ["O", 0.3467, 0.6941, 0.6442], ["O", 0.8287, 0.9602, 0.4032], ["O", 0.5836, 0.8879, 0.8189], ["O", 0.1286, 0.7446, 0.5656], ["Sn", 0.457, 0.0521, 0.6907], ["O", 0.1361, 0.4303, 0.6044], ["O", 0.12, 0.6418, 0.7689], ["O", 0.4749, 0.0082, 0.5479], ["Sn", 0.6472, 0.0415, 0.5114], ["Sn", 0.779, 0.1112, 0.6963], ["Sn", 0.7994, 0.0128, 0.8288], ["O", 0.1282, 0.2105, 0.566], ["Sn", 0.0809, 0.7777, 0.8065], ["Sn", 0.6211, 0.3808, 0.271], ["O", 0.6251, 0.4658, 0.4706], ["O", 0.7982, 0.5577, 0.2557], ["O", 0.8172, 0.4424, 0.4038], ["O", 0.0579, 0.1249, 0.4501], ["O", 0.6192, 0.0796, 0.6456], ["O", 0.9157, 0.6857, 0.853], ["O", 0.5944, 0.2697, 0.205], ["O", 0.5277, 0.2634, 0.6669], ["O", 0.9045, 0.9832, 0.8843], ["O", 0.7816, 0.5089, 0.6517], ["O", 0.6927, 0.8878, 0.2843], ["Sn", 0.8785, 0.9229, 0.4757], ["Sn", 0.5333, 0.45, 0.683], ["O", 0.9045, 0.1358, 0.7628], ["O", 0.8268, 0.3139, 0.6819], ["O", 0.923, 0.1575, 0.6374], ["O", 0.4051, 0.7191, 0.5498], ["Sn", 0.1307, 0.2792, 0.6542], ["Sn", 0.8971, 0.8624, 0.7193], ["O", 0.1017, 0.1439, 0.2236], ["O", 0.6985, 0.4185, 0.7629], ["O", 0.6283, 0.1148, 0.755], ["Sn", 0.3649, 0.434, 0.8159], ["O", 0.6202, 0.024, 0.3564], ["Sn", 0.6839, 0.2259, 0.3859], ["O", 0.1691, 0.1336, 0.346], ["Sn", 0.7404, 0.7011, 0.2656], ["Sn", 0.2225, 0.2803, 0.4932], ["O", 0.3526, 0.4273, 0.3206], ["O", 0.0795, 0.6321, 0.4566], ["Sn", 0.3344, 0.8357, 0.5869], ["Sn", 0.6439, 0.5514, 0.5448], ["Sn", 0.358, 0.5465, 0.5961], ["O", 0.9147, 0.1428, 0.3106], ["Sn", 0.9681, 0.6874, 0.6196], ["O", 0.6883, 0.253, 0.3059], ["O", 0.8542, 0.6099, 0.5523], ["O", 0.7899, 0.8349, 0.7914], ["O", 0.5716, 0.5784, 0.6155], ["O", 0.3646, 0.0691, 0.7564], ["Sn", 0.5134, 0.2548, 0.4857], ["O", 0.3276, 0.3657, 0.4245], ["O", 0.116, 0.1137, 0.6915], ["O", 0.0705, 0.3629, 0.4941], ["Sn", 0.64, 0.8392, 0.3659], ["O", 0.9044, 0.6824, 0.7488], ["O", 0.7773, 0.1117, 0.2154], ["O", 0.5647, 0.6027, 0.8255], ["Sn", 0.3827, 0.2871, 0.363], ["O", 0.8045, 0.185, 0.8561], ["O", 0.5236, 0.1363, 0.8509], ["O", 0.3408, 0.4013, 0.6511], ["O", 0.5821, 0.8896, 0.458], ["O", 0.3054, 0.6035, 0.4454], ["O", 0.7082, 0.4262, 0.8651], ["Sn", 0.0069, 0.7295, 0.497], ["O", 0.4809, 0.2005, 0.4051], ["Sn", 0.2095, 0.0957, 0.2711], ["O", 0.0165, 0.9046, 0.5201], ["O", 0.9335, 0.8335, 0.6468], ["O", 0.6518, 0.6268, 0.7255], ["O", 0.4082, 0.4828, 0.5271], ["O", 0.7853, 0.2482, 0.5608], ["O", 0.411, 0.8578, 0.7331], ["O", 0.3203, 0.1719, 0.5051], ["Sn", 0.6452, 0.0559, 0.2775], ["O", 0.8309, 0.05, 0.5233], ["Sn", 0.6961, 0.3007, 0.6192], ["O", 0.4423, 0.7267, 0.3407], ["O", 0.1124, 0.4021, 0.377], ["O", 0.412, 0.2212, 0.2889], ["Sn", 0.9681, 0.2489, 0.5588], ["O", 0.1701, 0.2338, 0.8057], ["Sn", 0.8947, 0.4982, 0.7207], ["O", 0.074, 0.9397, 0.7689], ["Sn", 0.2318, 0.1417, 0.7539], ["O", 0.4104, 0.3163, 0.865], ["O", 0.9128, 0.3976, 0.787], ["O", 0.8828, 0.8597, 0.2242], ["Sn", 0.4402, 0.9571, 0.8041], ["O", 0.6801, 0.7396, 0.5159], ["O", 0.726, 0.9038, 0.7043], ["O", 0.5966, 0.431, 0.3485], ["Sn", 0.5823, 0.7519, 0.7599], ["O", 0.8746, 0.7369, 0.4417], ["O", 0.0587, 0.6163, 0.6706], ["Sn", 0.0005, 0.4374, 0.4322], ["O", 0.5451, 0.5286, 0.2505], ["Sn", 0.3297, 0.5406, 0.3756], ["O", 0.3853, 0.6021, 0.7521], ["O", 0.5944, 0.346, 0.5615], ["O", 0.298, 0.9343, 0.6446], ["O", 0.2628, 0.8736, 0.8441], ["O", 0.8653, 0.231, 0.4125], ["O", 0.402, 0.3475, 0.7485], ["Sn", 0.7408, 0.5957, 0.8075], ["O", 0.4647, 0.983, 0.2394], ["Sn", 0.8975, 0.0414, 0.2441], ["O", 0.1927, 0.9156, 0.2547], ["Sn", 0.7196, 0.5782, 0.4009], ["O", 0.2104, 0.4711, 0.8377], ["O", 0.7563, 0.7273, 0.3426], ["Sn", 0.0015, 0.1681, 0.3795], ["O", 0.1262, 0.4103, 0.7163], ["Sn", 0.2457, 0.6425, 0.7131], ["Sn", 0.0575, 0.3363, 0.7905], ["Sn", 0.4875, 0.6869, 0.481], ["O", 0.6515, 0.1937, 0.4682], ["Sn", 0.7127, 0.2752, 0.8145], ["O", 0.5729, 0.6513, 0.4139], ["H", 0.4661, 0.5047, 0.2775], ["H", 0.481, 0.0638, 0.2181], ["H", 0.6862, 0.2917, 0.1924], ["H", 0.2867, 0.9248, 0.2565], ["H", 0.7926, 0.4792, 0.8862], ["H", 0.9352, 0.0591, 0.9095], ["H", 0.5014, 0.3744, 0.8811], ["H", 0.4609, 0.1765, 0.8551]]}, "structure_after_r2scan": {"lattice_angstrom": [[10.97, 0.0, 0.0], [-5.485, 9.5, 0.0], [0.0, 0.0, 25.345]], "sites_fractional": [["W", 0.0835, 0.6154, 0.0433], ["S", 0.7509, 0.2826, 0.9817], ["S", 0.7506, 0.282, 0.1046], ["W", 0.2496, 0.9484, 0.0429], ["S", 0.9165, 0.6152, 0.9817], ["S", 0.9169, 0.616, 0.1054], ["W", 0.0841, 0.1152, 0.0437], ["S", 0.7501, 0.7824, 0.9812], ["S", 0.7493, 0.7813, 0.105], ["W", 0.2499, 0.4485, 0.0432], ["S", 0.9169, 0.1172, 0.9829], ["S", 0.9171, 0.1148, 0.1055], ["W", 0.4166, 0.7823, 0.0428], ["S", 0.0833, 0.4487, 0.9814], ["S", 0.0845, 0.4497, 0.1055], ["W", 0.4165, 0.2823, 0.0432], ["S", 0.0832, 0.9485, 0.9814], ["S", 0.0835, 0.9481, 0.1054], ["W", 0.5832, 0.6157, 0.0429], ["S", 0.2495, 0.2816, 0.9814], ["S", 0.2505, 0.2824, 0.1054], ["W", 0.7494, 0.9483, 0.0434], ["S", 0.4162, 0.6149, 0.981], ["S", 0.4168, 0.6159, 0.1048], ["W", 0.5831, 0.1151, 0.0431], ["S", 0.2493, 0.7816, 0.9811], ["S", 0.2505, 0.7824, 0.105], ["W", 0.75, 0.4491, 0.0435], ["S", 0.4166, 0.1158, 0.9812], ["S", 0.4158, 0.1146, 0.1049], ["W", 0.9166, 0.7823, 0.0432], ["S", 0.5835, 0.4489, 0.9817], ["S", 0.5831, 0.4494, 0.1052], ["W", 0.9178, 0.2833, 0.0439], ["S", 0.5838, 0.9492, 0.981], ["S", 0.5826, 0.9483, 0.1051], ["O", 0.3586, 0.6925, 0.6477], ["O", 0.8357, 0.959, 0.4045], ["O", 0.6119, 0.9029, 0.8201], ["O", 0.1423, 0.7488, 0.5677], ["Sn", 0.4665, 0.0578, 0.6926], ["O", 0.1454, 0.4278, 0.6087], ["O", 0.1561, 0.666, 0.7757], ["O", 0.4906, 0.007, 0.5534], ["Sn", 0.6608, 0.0451, 0.5141], ["Sn", 0.7903, 0.1173, 0.6993], ["Sn", 0.8265, 0.0234, 0.8294], ["O", 0.1425, 0.2106, 0.5656], ["Sn", 0.1018, 0.7877, 0.8127], ["Sn", 0.626, 0.3785, 0.2706], ["O", 0.6379, 0.4699, 0.4722], ["O", 0.8048, 0.5554, 0.2574], ["O", 0.8244, 0.4411, 0.4047], ["O", 0.0661, 0.1224, 0.4505], ["O", 0.6308, 0.0861, 0.6492], ["O", 0.9315, 0.6954, 0.856], ["O", 0.5916, 0.2662, 0.2045], ["O", 0.5408, 0.2691, 0.6692], ["O", 0.944, 0.9948, 0.8793], ["O", 0.7971, 0.5158, 0.652], ["O", 0.6946, 0.8858, 0.2855], ["Sn", 0.8874, 0.923, 0.4769], ["Sn", 0.5413, 0.4519, 0.6866], ["O", 0.9234, 0.1433, 0.7623], ["O", 0.8425, 0.3211, 0.6832], ["O", 0.9382, 0.1596, 0.6418], ["O", 0.4111, 0.7135, 0.5526], ["Sn", 0.1381, 0.2886, 0.665], ["Sn", 0.9356, 0.8938, 0.7212], ["O", 0.104, 0.1418, 0.224], ["O", 0.7102, 0.427, 0.7643], ["O", 0.6512, 0.1289, 0.7595], ["Sn", 0.3806, 0.4536, 0.8194], ["O", 0.626, 0.0231, 0.3583], ["Sn", 0.6911, 0.2247, 0.3863], ["O", 0.1765, 0.1362, 0.3479], ["Sn", 0.7477, 0.6994, 0.2654], ["Sn", 0.2307, 0.2754, 0.4937], ["O", 0.3596, 0.4301, 0.323], ["O", 0.0846, 0.6263, 0.4608], ["Sn", 0.3468, 0.834, 0.59], ["Sn", 0.654, 0.5528, 0.5471], ["Sn", 0.3659, 0.5413, 0.5984], ["O", 0.9225, 0.1395, 0.3111], ["Sn", 0.9845, 0.6949, 0.6215], ["O", 0.693, 0.2516, 0.3065], ["O", 0.8665, 0.6163, 0.5547], ["O", 0.814, 0.8455, 0.7909], ["O", 0.5777, 0.5749, 0.6181], ["O", 0.3878, 0.0835, 0.7606], ["Sn", 0.5259, 0.2599, 0.4859], ["O", 0.3394, 0.366, 0.4267], ["O", 0.1268, 0.1175, 0.7005], ["O", 0.0749, 0.3602, 0.4964], ["Sn", 0.6482, 0.8393, 0.3663], ["O", 0.9255, 0.6944, 0.7507], ["O", 0.7762, 0.1086, 0.2164], ["O", 0.5862, 0.6179, 0.8275], ["Sn", 0.3914, 0.2891, 0.3634], ["O", 0.8637, 0.2182, 0.8518], ["O", 0.5625, 0.1376, 0.8572], ["O", 0.347, 0.3989, 0.6555], ["O", 0.5911, 0.8914, 0.4619], ["O", 0.3159, 0.6041, 0.4489], ["O", 0.7236, 0.4348, 0.866], ["Sn", 0.0162, 0.7309, 0.4981], ["O", 0.4912, 0.2031, 0.4058], ["Sn", 0.2118, 0.0964, 0.2726], ["O", 0.0285, 0.9069, 0.5208], ["O", 0.9571, 0.8438, 0.6498], ["O", 0.6624, 0.6285, 0.7271], ["O", 0.4212, 0.4831, 0.5293], ["O", 0.8004, 0.2491, 0.5643], ["O", 0.435, 0.8716, 0.7347], ["O", 0.3335, 0.1715, 0.5065], ["Sn", 0.6456, 0.0523, 0.2787], ["O", 0.8428, 0.0498, 0.5259], ["Sn", 0.7094, 0.3052, 0.6209], ["O", 0.4476, 0.728, 0.345], ["O", 0.1201, 0.4024, 0.3803], ["O", 0.4151, 0.2231, 0.2891], ["Sn", 0.9829, 0.2472, 0.5622], ["O", 0.1828, 0.2469, 0.8118], ["Sn", 0.9023, 0.5065, 0.7207], ["O", 0.0987, 0.9511, 0.7758], ["Sn", 0.2512, 0.154, 0.7634], ["O", 0.4226, 0.3334, 0.8676], ["O", 0.9328, 0.4213, 0.7875], ["O", 0.8792, 0.8568, 0.2216], ["Sn", 0.4625, 0.9664, 0.8065], ["O", 0.6914, 0.7414, 0.5186], ["O", 0.7444, 0.9123, 0.705], ["O", 0.6043, 0.4318, 0.3489], ["Sn", 0.6057, 0.7627, 0.7603], ["O", 0.8841, 0.7369, 0.443], ["O", 0.0744, 0.6247, 0.6748], ["Sn", 0.0038, 0.4328, 0.4349], ["O", 0.5521, 0.5294, 0.2503], ["Sn", 0.3371, 0.5407, 0.3788], ["O", 0.4048, 0.616, 0.7569], ["O", 0.6082, 0.3482, 0.5629], ["O", 0.3087, 0.9331, 0.6476], ["O", 0.2885, 0.893, 0.8485], ["O", 0.8711, 0.228, 0.4135], ["O", 0.4134, 0.3572, 0.7529], ["Sn", 0.7608, 0.6097, 0.8079], ["O", 0.4621, 0.981, 0.2436], ["Sn", 0.8991, 0.0401, 0.2432], ["O", 0.1889, 0.9124, 0.2608], ["Sn", 0.7288, 0.5794, 0.4011], ["O", 0.2246, 0.4857, 0.8431], ["O", 0.7658, 0.7278, 0.3426], ["Sn", 0.0083, 0.167, 0.3802], ["O", 0.1415, 0.4192, 0.7247], ["Sn", 0.2619, 0.6508, 0.7173], ["Sn", 0.0623, 0.3431, 0.8006], ["Sn", 0.4989, 0.6882, 0.4834], ["O", 0.6603, 0.1934, 0.4702], ["Sn", 0.7362, 0.2909, 0.8161], ["O", 0.5847, 0.654, 0.4158], ["H", 0.4745, 0.5089, 0.2766], ["H", 0.4793, 0.0599, 0.2209], ["H", 0.6816, 0.2841, 0.191], ["H", 0.2823, 0.9201, 0.2611], ["H", 0.8004, 0.4834, 0.891], ["H", 0.9943, 0.0766, 0.9018], ["H", 0.5178, 0.3871, 0.881], ["H", 0.4993, 0.167, 0.8723]]}, "definitions": "The barrier for holes is the channel's valence edge less the insulator's, and that for electrons is the insulator's conduction edge less the channel's. By our own rule, the glass's valence edge passes over one filled level for every 20 anions, which in oxides usually puts it 0.2 to 0.7 eV under the highest, and with nitrogen can put it further. Its conduction edge passes over up to as many empty levels that are spread over fewer than ten atoms.", "run_times": ["r²SCAN and HSE06 on the channel in our DFT code, 2 runs (3 to 12 atoms): 22 to 28 s each on 16 vCPUs (AMD EPYC, Intel Xeon).", "melt, quench and vibrations of the glass with PET-MAD, 6 runs (111 atoms): 838 to 2,584 s each on 4 vCPUs (AMD EPYC, Intel Xeon).", "r²SCAN relaxation of the glass in our DFT code, 6 runs (111 atoms): 96 to 337 s each on 16 vCPUs (AMD EPYC).", "levels of the glass in our DFT code, once with HSE06 and twice with dielectric-dependent PBE0, 6 runs (111 atoms): 281 to 1,157 s each on 16 vCPUs (AMD EPYC, Intel Xeon).", "melt and quench of the film with PET-MAD, 16 runs (132 atoms): 1,699 to 2,839 s each on 4 vCPUs (AMD EPYC).", "relaxation of the sheet on the film with PET-MAD and D3, 16 runs (168 atoms): 513 to 795 s each on 4 vCPUs (AMD EPYC).", "r²SCAN+rVV10 relaxation of the stack in our DFT code, 16 runs (168 atoms): 69 to 155 s each on 16 vCPUs (AMD EPYC, Intel Xeon)."]}